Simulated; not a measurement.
{"film": "amorphous In–Ga–Zn oxide (In:Ga:Zn = 5:1:3)", "defect": "one added H", "series": "Added H atoms in amorphous In–Ga–Zn oxide (In:Ga:Zn = 5:1:3), from site to site", "method": "Plane-wave PAW DFT in our DFT code, at the one k-point (¼, ¼, ¼) and at the film's own fixed lattice. r²SCAN found the structures, with the middle of a smooth cutoff at 330 eV in the searches and then at 540 eV. HSE06, DD-PBE0 and HISS are single points at those structures, at 510 eV. DD-PBE0 has 1/ε∞ = 0.255 of exact exchange, by the film's calculated ε∞, and HISS is a double range-separated hybrid. An even number of electrons was relaxed without spin, and then tested for a lower magnetic state in r²SCAN, but in the hybrids only at saddles with a narrow gap. \"HSE06, relaxed\" is no single point, but has each structure converged again in HSE06. At each charge DFT relaxed starting structures about the site, and for a full shell that stayed there a learned potential proposed more. The lowest form at the site was taken, which needn't be the lowest in the cell. Where hops were searched, it then settled, step by step, into any lower minimum that it reaches with its electrons kept, either over less than 0.2 eV or, if that minimum is no hop away, by a way no higher than its lowest hop. Values are for the settled form unless they say otherwise. H was searched throughout one sphere, of radius 3.5 Å about an O, so its forms lie at different places. At +1 it's a hydroxyl. At −1 it was searched as H⁻ on metal, and separately as a hydroxyl beside two electrons that metals trap within 4.2 Å of the H, and a level takes the lower of those in each method unless it says otherwise. That second search mostly began by drawing two metals together as the O between them made way. It had no learned potential, hops or settling, so how fast its form arises is unknown, and charge 0 wasn't started from it. A hop moves an O or H by over 1.5 Å to another site, or changes what an H is bonded to. It keeps any trapped electrons at every minimum and saddle on its way, and in r²SCAN has a barrier back of at least 0.15 eV. Its barrier is r²SCAN's highest saddle over the start, with no zero-point energy or correction for images. Where it has several, those within 0.1 eV of that one were tested too, and some lower ones, as where its prefactor is large. Its rate adds the waiting time over any of them that lengthens the wait by a quarter or more in some method. An untested one may still be the slowest. A rate is along that one way, and counts no time in any minimum but the start. A hop's end may fall further. A single hop may be undone, so these aren't the activation energies of diffusion. Climbing-image nudged elastic bands (NEBs) ran towards the likeliest neighbouring minima. A saddle was sought at each hump, and any that converged was relaxed down both sides, until saddles, or NEBs with no hump, joined the two ends, or a few rounds had run. The lowest hops found are given, with each sort of end in turn. Rates are from harmonic transition-state theory with quantum modes and no thermal expansion, times Skodje and Truhlar's tunnelling factor for a parabolic barrier. A prefactor is one saddle's rate divided by exp(−barrier/kT), so it includes the zero-point energy, which the barrier leaves out. Every method's rate has r²SCAN's prefactor, in which any other mode within 15 cm⁻¹ of zero counts as 15. The modes are the whole cell's, at the lower cutoff. Structures and charges are r²SCAN's. In, Ga and Zn count as bonded to O within 2.65, 2.35 and 2.5 Å, and to H within 2.45, 2.2 and 2.25. A bond to O is broken or made if it passes that by 0.15 Å on both sides. Coordinates are in Å from the O, the vacant site, the H or the middle of two H.", "film's_making": "The film is modelled by 6 cubic, periodic and stoichiometric cells of 168 atoms, with no surface and no hydrogen of their own. A learned potential cooled each from a melt, at 10 K/ps from 1,900 to 700 K, at no pressure. 2 more of this film's cells were dropped for beginning to crystallise. r²SCAN relaxed the cells to zero pressure, though a cube keeps a shear stress of about 1 GPa, and aged them: it put a vacancy (neutral, and +2) or a proton at each O, or a hydride beside each metal atom, relaxed, undid that and relaxed again, and kept any form that was over 0.04 eV lower with no O–O or metal–metal bond. A wider search can still find lower ones. A sputtered or ALD film isn't made so, and its structure may differ.", "known_errors": "At 34 sites r²SCAN's search was repeated with twice the effort and another seed. Of their 50 lowest barriers, 37 stayed within 0.05 eV. The rest moved by a median of 24%, and three several-fold, mostly as the defect began in another form. At the full cutoff and with opposite finite differences, 12 hops' r²SCAN prefactors moved by 0.08 of a decade (root mean square; 20%), but the harmonic approximation itself wasn't tested. Converged again in cells eight times as large, in r²SCAN at the lower cutoff, 61 barriers moved by 0.10 eV (root mean square; 12% of their mean), and most where the defect rearranges the film widely. Nine more had saddles whose filled level lay over r²SCAN's conduction edge or within 0.3 eV of it, and at least four of those ionised. Even with their electrons kept at the defect, the nine fell by 25% on average (17% in HSE06 at those structures), and two by over 75%. At the same structures, 31 r²SCAN barriers differed in VASP by 0.05 eV (root mean square; 6%). Against the RPA at the same structures, 36 barriers of defects with H were on average 12% lower in r²SCAN, and 7 to 8% in HSE06 and DD-PBE0, while HISS's scattered by 12%. For 24 of bare vacancies, the root mean square difference was 5% in HSE06 and DD-PBE0, 10% in r²SCAN and 14% in HISS. ", "lab_check": "We found no measurement of single hops in a film, or of H⁻'s, so only H⁺'s long-range diffusion was tested. For H⁺ in crystalline In₂O₃, HSE06's diffusivity at 450 °C was 6 times the measured one, within our bar of 30 times, but its activation energy was 44% (0.21 eV) too high, which misses our bar of 25%. In amorphous InGaZnO₄, HSE06's diffusivity (a geometric mean of eight cells) was off from four measured ones by a factor of 12 (from the logarithms' root mean square), within the bar of 30, being about 12 times too low at 100 °C and 19 times too high at 400. Its activation energy was 54% (0.44 eV) over the slope through those four, which misses the bar of 25%, and the other methods' were 46 to 68% over. The search was widened after the first comparison, in which HSE06 had a factor of 14 and 61%. The four are from one study, by way of a later paper's figure, of films rich in H whose ratio we took to be 1:1:1, and don't lie on one line: deuterium's slope up to 200 °C is 0.89 eV, and H's from 300 °C is 1.29. In crystalline ZnO, where we set no bar as measured slopes disagree, HSE06's diffusivity at 300 °C was about 85 times two measured ones, which traps may lower. Models of films' anneals and transistors' drift that were built on like calculations have missed their tests against measurements.", "cell": {"atoms": "In40 Ga8 Zn24 O96", "side_Å": 12.89, "film's_density_g/cm³": 6.31}, "site": "cell 6, site 143, an O that was chosen at random, apart from its cell's others", "charges": [{"charge": "+1", "start": {"hydrogen_is": "a hydroxyl", "hydrogen": [{"nearest_O_Å": 1.042, "next_O_Å": 1.46, "between_those_O_Å": 2.5, "nearest_O's_metals": "In at 2.12 Å (5 O), In at 2.25 Å (6 O), In at 2.44 Å (6 O)", "Bader_charge_e": 0.62}]}, "search": "30 relaxations at neighbouring places, 52 NEBs and 65 saddles", "hops": [{"hop": "the proton moves to another O", "saddles_on_the_way": 2, "at_the_highest": "a rearrangement on the way", "H_moves_Å": [3.14], "film's_change": {"furthest_move": "O by 1.34 Å", "move_over_0.5_Å": "5 O and 1 Zn", "bonds_broken": "1 In–O and 1 Zn–O", "bonds_made": "2 In–O and 2 Zn–O"}, "saddle": {"its_unstable_mode_moves_most": "H", "hydrogen": [{"nearest_O_Å": 0.97, "next_O_Å": 2.02, "between_those_O_Å": 2.96, "nearest_O's_metals": "In at 2.13 Å (5 O), In at 2.22 Å (5 O)", "Bader_charge_e": 0.54}], "atoms_within_3.5_Å_of_the_moving_H_xyz": "H 0.00 0.00 0.00; O -0.66 -0.17 0.69; O 1.68 0.05 -1.11; In 0.66 0.98 2.06; O 0.61 2.28 0.45; In 0.19 1.43 -1.97; In 1.55 -1.95 -0.15; In -2.59 -0.19 -0.22; O 1.72 -0.94 1.82; O -1.86 1.48 -1.48; O 0.35 -2.67 -1.74; Zn 2.45 2.10 -0.32; O 0.02 -3.12 0.95", "imaginary_wavenumber_cm⁻¹": 33}, "end": {"hydrogen_is": "a hydroxyl", "hydrogen": [{"nearest_O_Å": 0.97, "next_O_Å": 2.12, "between_those_O_Å": 2.69, "nearest_O's_metals": "In at 2.17 Å (5 O), In at 2.22 Å (6 O), In at 2.36 Å (6 O)", "Bader_charge_e": 0.57}]}, "end_over_the_start_eV": {"r²SCAN": 0.37, "HSE06": 0.37, "DD-PBE0": 0.36, "HISS": 0.38, "HSE06, relaxed": 0.38}, "barrier_eV": {"r²SCAN": 0.87, "HSE06": 0.81, "DD-PBE0": 0.81, "HISS": 0.77}, "barrier's_range_across_methods": {"eV": 0.11, "percent_of_their_mean": 13}, "zero-point_change_eV": 0.04, "rates": {"100 °C": {"prefactor_THz": 1.4, "log10_of_the_rate_per_second": {"r²SCAN": 0.3, "HSE06": 1.2, "DD-PBE0": 1.3, "HISS": 1.8}, "range_in_decades": 1.4, "H's_rate_over_D's": 0.7}, "250 °C": {"prefactor_THz": 2.2, "log10_of_the_rate_per_second": {"r²SCAN": 3.9, "HSE06": 4.6, "DD-PBE0": 4.6, "HISS": 4.9}, "range_in_decades": 1.0, "H's_rate_over_D's": 0.8}, "400 °C": {"prefactor_THz": 2.8, "log10_of_the_rate_per_second": {"r²SCAN": 5.9, "HSE06": 6.4, "DD-PBE0": 6.4, "HISS": 6.7}, "range_in_decades": 0.8, "H's_rate_over_D's": 0.8}}, "notes": ["At the saddle, a run in relaxed HSE06 failed."]}, {"hop": "the proton moves to another O", "saddles_on_the_way": 1, "H_moves_Å": [2.71], "film's_change": {"furthest_move": "O by 0.64 Å", "move_over_0.5_Å": "2 O", "bonds_broken": "1 In–O", "bonds_made": "2 In–O"}, "saddle": {"its_unstable_mode_moves_most": "H", "hydrogen": [{"nearest_O_Å": 1.172, "next_O_Å": 1.28, "between_those_O_Å": 2.43, "nearest_O's_metals": "In at 2.24 Å (6 O), In at 2.25 Å (5 O), In at 2.26 Å (5 O)", "Bader_charge_e": 0.6}], "atoms_within_3.5_Å_of_the_moving_H_xyz": "H 0.00 0.00 0.00; O 0.51 0.16 -1.04; O -0.31 -0.35 1.19; In 2.09 1.00 0.31; In -2.24 -0.92 0.65; In 0.04 -1.86 -1.90; O -2.78 0.82 -0.73; O -1.87 -2.15 -1.06; In 0.78 -2.59 1.49; O 2.13 -1.03 2.05; O 1.39 -2.81 -0.53; In 0.65 0.10 3.20; O 1.57 1.87 2.20; In 0.35 0.98 -3.14; O -1.15 2.61 1.77; O 3.37 -0.41 -0.53; O -1.41 -2.87 1.41", "imaginary_wavenumber_cm⁻¹": 827}, "end": {"hydrogen_is": "a hydroxyl", "hydrogen": [{"nearest_O_Å": 1.001, "next_O_Å": 1.7, "between_those_O_Å": 2.7, "nearest_O's_metals": "In at 2.15 Å (5 O), In at 2.22 Å (5 O), In at 2.30 Å (6 O)", "Bader_charge_e": 0.61}]}, "end_over_the_start_eV": {"r²SCAN": 0.36, "HSE06": 0.39, "DD-PBE0": 0.39, "HISS": 0.42, "HSE06, relaxed": 0.39}, "barrier_eV": {"r²SCAN": 0.88, "HSE06": 0.94, "DD-PBE0": 0.95, "HISS": 1.03, "HSE06, relaxed": 0.94}, "barrier's_range_across_methods": {"eV": 0.15, "percent_of_their_mean": 16}, "zero-point_change_eV": -0.11, "rates": {"100 °C": {"prefactor_THz": 120.0, "log10_of_the_rate_per_second": {"r²SCAN": 2.2, "HSE06": 1.4, "DD-PBE0": 1.3, "HISS": 0.2, "HSE06, relaxed": 1.3}, "range_in_decades": 2.1, "H's_rate_over_D's": 3.3}, "250 °C": {"prefactor_THz": 48.0, "log10_of_the_rate_per_second": {"r²SCAN": 5.2, "HSE06": 4.6, "DD-PBE0": 4.6, "HISS": 3.7, "HSE06, relaxed": 4.6}, "range_in_decades": 1.5, "H's_rate_over_D's": 2.3}, "400 °C": {"prefactor_THz": 31.0, "log10_of_the_rate_per_second": {"r²SCAN": 6.9, "HSE06": 6.4, "DD-PBE0": 6.4, "HISS": 5.8, "HSE06, relaxed": 6.4}, "range_in_decades": 1.1, "H's_rate_over_D's": 1.9}}}, {"hop": "the proton moves to another O", "saddles_on_the_way": 3, "H_moves_Å": [2.59], "film's_change": {"furthest_move": "O by 0.73 Å", "move_over_0.5_Å": "2 O", "bonds_broken": "2 Ga–O", "bonds_made": "2 In–O"}, "saddle": {"its_unstable_mode_moves_most": "O", "hydrogen": [{"nearest_O_Å": 1.014, "next_O_Å": 1.68, "between_those_O_Å": 2.67, "nearest_O's_metals": "Ga at 2.02 Å (5 O), Ga at 2.10 Å (6 O), In at 2.17 Å (5 O)", "Bader_charge_e": 0.6}], "moving_O's_metals": "In at 2.02 Å (6 O), In at 2.11 Å (6 O)", "atoms_within_3.5_Å_of_the_moving_O_xyz": "O 0.00 0.00 0.00; H -1.28 -0.41 1.02; In -1.28 -0.59 -1.45; In 1.32 0.09 1.65; O -2.09 -0.85 1.43; In 2.19 0.84 -1.38; O -0.64 -2.74 -0.35; O 2.68 -1.00 0.30; O -0.57 2.83 0.01; O 2.20 1.87 0.50; O -0.47 0.70 2.85; O 0.84 0.10 -2.85; In 1.49 -2.69 -0.16; O 1.03 -2.25 1.96; In -1.52 2.36 1.81; In -0.97 -2.69 1.74", "imaginary_wavenumber_cm⁻¹": 112}, "end": {"hydrogen_is": "a hydroxyl", "hydrogen": [{"nearest_O_Å": 1.03, "next_O_Å": 1.48, "between_those_O_Å": 2.5, "nearest_O's_metals": "Ga at 1.99 Å (5 O), In at 2.18 Å (5 O), In at 2.40 Å (6 O)", "Bader_charge_e": 0.62}]}, "end_over_the_start_eV": {"r²SCAN": 0.71, "HSE06": 0.65, "DD-PBE0": 0.64, "HISS": 0.58, "HSE06, relaxed": 0.66}, "barrier_eV": {"r²SCAN": 1.14, "HSE06": 1.16, "DD-PBE0": 1.16, "HISS": 1.2, "HSE06, relaxed": 1.17}, "barrier's_range_across_methods": {"eV": 0.06, "percent_of_their_mean": 5}, "zero-point_change_eV": 0.0, "rates": {"100 °C": {"prefactor_THz": 18.0, "log10_of_the_rate_per_second": {"r²SCAN": -2.2, "HSE06": -2.4, "DD-PBE0": -2.4, "HISS": -3.0, "HSE06, relaxed": -2.5}, "range_in_decades": 0.8, "H's_rate_over_D's": 0.8}, "250 °C": {"prefactor_THz": 22.0, "log10_of_the_rate_per_second": {"r²SCAN": 2.3, "HSE06": 2.1, "DD-PBE0": 2.1, "HISS": 1.7, "HSE06, relaxed": 2.1}, "range_in_decades": 0.6, "H's_rate_over_D's": 0.9}, "400 °C": {"prefactor_THz": 24.0, "log10_of_the_rate_per_second": {"r²SCAN": 4.8, "HSE06": 4.7, "DD-PBE0": 4.7, "HISS": 4.4, "HSE06, relaxed": 4.6}, "range_in_decades": 0.5, "H's_rate_over_D's": 0.9}}}], "notes": ["It also shifts to and from a neighbouring place, over less than 0.2 eV and with too low a barrier back to count as a hop."]}, {"charge": "−1", "start": {"hydrogen_is": "H on metal", "hydrogen": [{"nearest_O_Å": 2.514, "its_metals": "In at 1.81 Å (4 O), In at 1.90 Å (5 O)", "Bader_charge_e": -0.44}]}, "search": "40 relaxations at neighbouring places, 27 NEBs and 28 saddles", "ionising": "It can give electrons to the conduction band, as it becomes a hydroxyl. In r²SCAN the lowest such way found has its top 1.48 eV over the start. That is only an upper bound, and has no rate, since the band lies well over its true edge at this k-point.", "hops": [{"hop": "from H on metal to a hydroxyl", "saddles_on_the_way": 1, "H_moves_Å": [2.31], "film's_change": {"furthest_move": "O by 0.37 Å"}, "saddle": {"its_unstable_mode_moves_most": "H", "hydrogen": [{"nearest_O_Å": 1.426, "next_O_Å": 2.63, "between_those_O_Å": 3.04, "nearest_O's_metals": "Zn at 2.04 Å (4 O), In at 2.11 Å (5 O), In at 2.26 Å (5 O)", "its_metals": "In at 2.12 Å (5 O), In at 2.16 Å (4 O)", "Bader_charge_e": -0.04}], "atoms_within_3.5_Å_of_the_moving_H_xyz": "H 0.00 0.00 0.00; O 0.86 0.13 -1.13; In 1.37 1.52 0.58; In -0.97 -0.24 1.91; Zn -1.69 1.17 -0.92; O -0.48 2.58 0.07; O -1.46 -2.12 1.05; O -2.04 -0.71 -1.76; In 1.67 -1.80 -1.43; Zn -1.62 -2.41 -0.94; Zn 0.59 1.31 -2.77; O 1.64 -2.65 0.45; O 3.04 0.12 1.14; O -1.31 1.88 -2.62", "imaginary_wavenumber_cm⁻¹": 1377}, "end": {"hydrogen_is": "a hydroxyl", "hydrogen": [{"nearest_O_Å": 1.003, "next_O_Å": 1.67, "between_those_O_Å": 2.67, "nearest_O's_metals": "Zn at 2.09 Å (5 O), In at 2.13 Å (5 O), In at 2.49 Å (5 O)", "Bader_charge_e": 0.6}], "trapped_electrons": {"of_the_highest_filled_level": "In with 4 O has 16% (and gains 0.51 e), In with 5 O has 14% (and gains 0.43 e)", "closest_of_those_metals": "In–In at 2.93 Å, against 3.56 in the perfect film"}}, "end_over_the_start_eV": {"r²SCAN": -0.42, "HSE06": -0.47, "DD-PBE0": -0.44, "HISS": -0.22}, "barrier_eV": {"r²SCAN": 0.91, "HSE06": 0.99, "DD-PBE0": 1.01, "HISS": 1.3, "HSE06, relaxed": 0.99}, "barrier's_range_across_methods": {"eV": 0.39, "percent_of_their_mean": 38}, "zero-point_change_eV": -0.1, "rates": {"100 °C": {"prefactor_THz": 860.0, "log10_of_the_rate_per_second": {"HSE06": 1.6, "DD-PBE0": 1.3, "HISS": -2.6, "HSE06, relaxed": 1.6}, "range_in_decades": 4.2, "H's_rate_over_D's": 5.7}, "250 °C": {"prefactor_THz": 180.0, "log10_of_the_rate_per_second": {"HSE06": 4.7, "DD-PBE0": 4.5, "HISS": 1.7, "HSE06, relaxed": 4.8}, "range_in_decades": 3.0, "H's_rate_over_D's": 2.5}, "400 °C": {"prefactor_THz": 100.0, "log10_of_the_rate_per_second": {"HSE06": 6.6, "DD-PBE0": 6.4, "HISS": 4.3, "HSE06, relaxed": 6.6}, "range_in_decades": 2.3, "H's_rate_over_D's": 2.0}}, "notes": ["At the saddle, in r²SCAN, the highest filled level lies over the conduction edge or within 0.3 eV of it, so in a larger cell the band may take its electrons.", "At the end, in r²SCAN and HSE06, the highest filled level lies over the conduction edge or within 0.3 eV of it, so in a larger cell the band may take its electrons.", "At the end, relaxing in HSE06 led to another structure, with a move of 0.6 Å, so that has no value."]}, {"hop": "H moves among the metals", "saddles_on_the_way": 2, "H_moves_Å": [3.39], "film's_change": {"furthest_move": "O by 1.92 Å", "move_over_0.5_Å": "4 O and 2 Zn", "bonds_broken": "3 In–O and 4 Zn–O", "bonds_made": "3 In–O and 1 Zn–O"}, "saddle": {"its_unstable_mode_moves_most": "Zn", "hydrogen": [{"nearest_O_Å": 2.303, "its_metals": "Zn at 1.64 Å (4 O), In at 1.89 Å (5 O)", "Bader_charge_e": -0.41}], "moving_O's_metals": "Ga at 1.81 Å (4 O), Zn at 1.90 Å (4 O), In at 2.34 Å (6 O)", "atoms_within_3.5_Å_of_the_moving_O_xyz": "O 0.00 0.00 0.00; Ga -0.84 0.88 -1.35; Zn -0.53 -1.56 0.94; In 1.21 1.88 0.67; Zn 1.93 -1.28 -1.05; O 0.50 2.21 -1.41; O 2.61 0.49 -0.37; O 0.72 -0.90 2.55; O -2.60 1.36 -1.03; O -2.72 -0.94 1.25; O -0.63 0.30 -3.08; O 2.21 -2.40 0.51; O -0.76 -3.28 -0.13; O -0.63 3.01 1.37; O 0.87 -2.29 -2.44; H -1.06 -2.56 2.14", "imaginary_wavenumber_cm⁻¹": 83}, "end": {"hydrogen_is": "H on metal", "hydrogen": [{"nearest_O_Å": 2.505, "its_metals": "Zn at 1.74 Å (3 O), Zn at 1.91 Å (5 O), In at 2.18 Å (5 O)", "Bader_charge_e": -0.49}]}, "end_over_the_start_eV": {"r²SCAN": 0.3, "HSE06": 0.17, "DD-PBE0": 0.17, "HISS": -0.02}, "barrier_eV": {"r²SCAN": 0.95, "HSE06": 0.88, "DD-PBE0": 0.89, "HISS": 0.84, "HSE06, relaxed": 0.87}, "barrier's_range_across_methods": {"eV": 0.12, "percent_of_their_mean": 13}, "zero-point_change_eV": 0.06, "other_saddles_that_slow_it": [{"over_r²SCAN's_highest_eV": {"r²SCAN": -0.08, "HSE06": -0.08, "DD-PBE0": -0.08, "HISS": -0.13}, "imaginary_wavenumber_cm⁻¹": 95, "zero-point_change_eV": 0.08, "prefactor_THz": {"100 °C": 0.089, "250 °C": 0.14, "400 °C": 0.17}}], "rates": {"100 °C": {"prefactor_THz": 0.12, "log10_of_the_rate_per_second": {"HSE06": -0.9, "DD-PBE0": -0.9, "HISS": -0.2, "HSE06, relaxed": -0.7}, "range_in_decades": 0.7, "H's_rate_over_D's": 0.9}, "250 °C": {"prefactor_THz": 0.16, "log10_of_the_rate_per_second": {"HSE06": 2.6, "DD-PBE0": 2.6, "HISS": 3.1, "HSE06, relaxed": 2.8}, "range_in_decades": 0.5, "H's_rate_over_D's": 0.9}, "400 °C": {"prefactor_THz": 0.19, "log10_of_the_rate_per_second": {"HSE06": 4.6, "DD-PBE0": 4.5, "HISS": 5.0, "HSE06, relaxed": 4.7}, "range_in_decades": 0.4, "H's_rate_over_D's": 1.0}}, "notes": ["At the saddle, in r²SCAN, the highest filled level lies over the conduction edge or within 0.3 eV of it, so in a larger cell the band may take its electrons.", "At the end, relaxing in HSE06 led to another structure, with a move of 0.6 Å, so that has no value.", "Its rates, and H's over D's (in r²SCAN), count the other saddle given too, while the barrier and the prefactor beside them are those of r²SCAN's highest alone. A height over it is from single points at both saddles, as the search left them, with spin tested only at a narrow gap. Relaxed HSE06 takes HSE06's."]}]}], "note_on_the_runs": "A run of rough relaxations has up to four, with the time of all and the steps of the longest.", "run_times": ["rough r²SCAN relaxations of a search, in our DFT code, 21 runs (169 atoms): 83 to 497 s each on 8 vCPUs (AMD EPYC, Intel Xeon).", "rough r²SCAN bands, with their saddles and descents, in our DFT code, 79 runs (169 atoms): 99 to 2,874 s each on 8 vCPUs (AMD EPYC, Intel Xeon).", "r²SCAN saddle search and single point, in our DFT code, 6 runs (169 atoms): 304 to 819 s each on 8 vCPUs (AMD EPYC).", "single points in HSE06, DD-PBE0, HISS, with the search for lower states, in our DFT code, 10 runs (169 atoms): 37 to 95 s each on one H200.", "r²SCAN relaxation and single point, in our DFT code, 5 runs (169 atoms): 217 to 339 s each on 8 vCPUs (AMD EPYC).", "HSE06 relaxation and single point, in our DFT code, 5 runs (169 atoms): 21 to 41 s each on one H200.", "the whole cell's rough r²SCAN force constants, by finite differences, in our DFT code, 7 runs (169 atoms): 177 to 281 s each on one H200.", "HSE06 saddle search and single point, in our DFT code, 4 runs (169 atoms): 27 to 41 s each on one H200.", "the whole cell's rough r²SCAN force constants, by finite differences, in our DFT code (169 atoms): 227 s on one H100.", "single points in r²SCAN, HSE06, DD-PBE0, HISS, with the search for lower states, in our DFT code, 2 runs (169 atoms): 44 to 48 s each on one H100."]}